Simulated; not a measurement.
{"formula": "Ni2B", "space_group": "I4/mcm", "property": "relaxed structure and ground state", "method": {"name": "RPBE", "program": "dft", "in_general": "The crystal is relaxed with density functional theory in a plane-wave PAW code, using RPBE, a GGA functional, with spin. DFT starts from a learned potential's guess (PET-MAD or PET-OMat) where that lies near the starting structure, and from the starting structure too where the guess goes far. A few collinear magnetic orders are tried wherever a moment survives, and the relaxation keeps the starting symmetry unless such an order lowers it. All this is at 0 K, for perfectly ordered crystals, without zero-point energy, spin–orbit coupling, a Hubbard U or long-range dispersion forces."}, "structure": {"cell": {"a": 5.01, "c": 4.3}, "sites": [["Ni", "8h", 0.17, 0.67, 0], ["B", "4a", 0, 0, 0.25]], "relaxed_in": "RPBE", "starting_structure": "a measured one from the Crystallography Open Database", "before_relaxation": {"space_group": "I4/mcm", "cell": {"a": 4.991, "c": 4.247}, "sites": [["Ni", "8h", 0.1677, 0.6677, 0], ["B", "4a", 0, 0, 0.25]]}}, "values": {"volume_Å3_per_atom": 8.99, "density_g_per_cm3": 7.89, "formation_energy_eV_per_atom": -0.272, "band_gap_eV": 0.0, "magnetic_order": "none"}, "measured": ["Measured at an unlisted temperature: a = 4.991 Å and c = 4.247 Å (Havinga et al., Journal of the Less Common Metals, 1972; COD 1511265). The relaxed volume is 2.0% larger. In the measured cell, the relaxed fractional coordinates put every atom within 0.02 Å of its measured place."], "notes_on_the_results": {"notes": ["Relaxed Ni₂B: space group I4/mcm, 6 atoms in the primitive cell, 8.99 Å³ per atom, 7.89 g/cm³", "Neighbours: Ni has 4 B at 2.15 Å and 11 Ni at 2.41 to 2.74 Å. B has 8 Ni at 2.15 Å and 2 B at 2.15 Å.", "Formation energy: −0.272 eV per atom, from ferromagnetic fcc Ni (space group Fm-3m) and α-rhombohedral B (space group R-3m).", "Magnetism: no moments. No lower state came from starting with parallel or opposed spins.", "Band gap (RPBE): none, so it is a metal. The density of states at the Fermi level, averaged over about 0.1 eV, is 0.64 per eV per atom."]}, "run_times": {"this_calculation": ["RPBE single point, 11 runs: from 5 s (6 atoms, 576 k-points, light settings) to 15 s (6 atoms, 576 k-points, spin-polarised, light settings) on 4 vCPUs (AMD EPYC), summing to 1.7 min.", "RPBE relaxation (6 atoms, 9×9×9 k-mesh, 6 steps): 9 s on 4 vCPUs (AMD EPYC).", "RPBE single point with band energies (6 atoms, 768 k-points, bands at 349 k-points): 13 s on 4 vCPUs (AMD EPYC).", "Together these used 8.4 vCPU-minutes."]}}